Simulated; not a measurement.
{"formula": "Cu3Ga", "space_group": "Pm-3m", "property": "Bader charges", "method": {"name": "r²SCAN, with Bader's analysis of the density", "program": "our DFT code", "known_error": "In our tests on over 100 crystals, our DFT code's and VASP's mean charges of an element differed by 0.01 e in the median, and by about 0.3 e at most, in perchlorates, where our DFT code's match a calculation with all the electrons."}, "notes": ["A Bader charge is not an oxidation state: in a salt it's usually smaller, and in an alloy it also counts how the atoms share the space.", "Our own script averages the atoms' charges, and gives any maximum of the density on a bond between two like atoms of a non-metal or metalloid to those atoms.", "Electrons between the atoms, as in an electride, count as an atom's unless the density has a maximum there."], "caution": "The crystal's structure or ground state is in some doubt; see the notes after the results.", "values": {"mean_charges_e": {"Cu": -0.08, "Ga": 0.24}, "mean_basin_volumes_Å3": {"Cu": 11.9, "Ga": 12.8}}, "structure": {"cell": {"a": 3.648}, "sites": [["Cu", "3c", 0, 0.5, 0.5], ["Ga", "1a", 0, 0, 0]], "relaxed_in": "r²SCAN", "starting_structure": "a calculated one from the Materials Project"}, "ground_state": {"method": "r²SCAN", "program": "our DFT code", "energy_above_hull_meV_per_atom": 10, "magnetic_order": "none"}, "notes_on_the_results": {"notes": ["The remaining notes are on the crystal's structure and ground state.", "The crystal lies 10 meV per atom above another structure of this formula, one built by analogy with a form of Cu₃Al, in space group Pmmn."]}, "run_times": {"this_property": ["Our DFT code, r²SCAN single point with Bader charges (4 atoms, 4,394 k-points): 13 s on 4 vCPUs (Intel Xeon)."]}}